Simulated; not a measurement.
{"material": "AlN with In on 16.7% of the cation sites and La on 16.7% of the cation sites, stress-free", "series": ["AlN with 8 X on cation sites and 8 La on cation sites, in a cell of 48 formula units, stress-free: the element X changes", "AlN with 8 In on cation sites and 8 X on cation sites, in a cell of 48 formula units, stress-free: the element X changes", "AlN with n In on cation sites and n La on cation sites, in a cell of 48 formula units, stress-free: the number n changes"], "method": "Plane-wave PAW DFT in our DFT code, with static nuclei, in a neutral periodic cell of 48 formula units, Al32In8La8N48. Structures were searched with the learned potential PET-MAD, which also proposed the steps, and relaxed on r²SCAN+rVV10's forces at the k-point (¼, ¼, ¼). Values in r²SCAN, PBEsol and LDA are each relaxed again in that functional, on its own lattice, and HSE06's are single points on the r²SCAN+rVV10 structures. Energies, gaps and charges are taken on four k-points that include Γ, after a search for lower electronic states, which also tries spin in the main method, and in the others if the gap is narrow. A gap is between the last filled and the first empty level there, a defect's included. The smooth cutoff is centred at 570 eV, or 510 eV in HSE06. The cell's size and c/a are free, and it keeps its hexagonal or cubic shape. The cations are in one fixed quasi-random arrangement. Coordinations are Hoppe's effective ones, with their weighted bond lengths. The layered structure is the wurtzite's own cell, relaxed with each column's mean buckling held at zero, so it needn't be a minimum. Rock salt and zinc blende have a quasi-random arrangement of their own. Two cells' levels are lined up by the mean electrostatic potential at their N atoms. There is no vibrational, surface or interface energy.", "known_errors": ["The checks against measurements give mean differences, for r²SCAN+rVV10 unless another method is named. Our marks were set beforehand. A value's is in brackets, and changes between compositions or stresses have to be within 50% of their size, with 80% going the right way.", "The lattice constant a, against AlScN and GaScN films: 0.8% off on 13 values (mark 1%); the changes are 31% off; 9 of 9 go the right way. This met our marks.", "The ratio c/a, against AlScN, AlBN, GaScN and ZnMgO films: 0.9% off on 20 values (mark 1.5%); the changes are 33% off; 12 of 12 go the right way. This met our marks.", "The HSE06 gap, against AlScN, AlBN, AlYN and ZnMgO films: 12% off on 13 values (mark 10%); the changes are 39% off; 7 of 8 go the right way. This missed our marks.", "The dopant's share past which rock salt is lower than wurtzite, against where it first appears in films: 33% off on 4 values (mark 25%). This missed our marks. It's 49% against 35 to 40% in AlScN, 37% against 58% in ZnMgO, and 19% against 30% in AlCrN.", "Other dopants weren't checked, nor the effects of vacancies or strain.", "VASP's r²SCAN+rVV10 differs by 1% on 7 energies (of 339 meV per formula unit on average).", "In undoped crystals, on 33 energies (of 350 meV per formula unit on average), the differences from the RPA are 3% for r²SCAN+rVV10, 5% for r²SCAN, 9% for PBEsol, 6% for LDA and 4% for HSE06.", "A doped cell's stress-free phases are searched twice, the second time harder. So a lower form may remain.", "Another quasi-random arrangement of the dopants changed 36 energies between phases by 5% on average, and 27 meV per formula unit at most."], "energy_over_the_wurtzite_phase_meV_per_formula_unit": {"layered hexagonal (held flat)": {"r²SCAN+rVV10": 327.3, "r²SCAN": 328.7, "PBEsol": 286.0, "LDA": 294.0, "HSE06": 323.5, "methods_agree_on_the_sign": "yes"}, "zinc blende": {"r²SCAN+rVV10": 30.2, "r²SCAN": 30.1, "PBEsol": 30.3, "LDA": 30.4, "HSE06": 34.2, "methods_agree_on_the_sign": "yes"}}, "lowest_of_these": {"r²SCAN+rVV10": "wurtzite", "r²SCAN": "wurtzite", "PBEsol": "wurtzite", "LDA": "wurtzite", "HSE06": "wurtzite"}, "changes": {"from": "AlN, stress-free", "the layered hexagonal (held flat) phase's energy over the wurtzite phase's, in meV per formula unit": {"r²SCAN+rVV10": 109.9, "r²SCAN": 101.3, "PBEsol": 101.3, "LDA": 112.8, "HSE06": 107.6, "methods_agree_on_the_sign": "yes"}, "the zinc blende phase's energy over the wurtzite phase's, in meV per formula unit": {"r²SCAN+rVV10": -17.7, "r²SCAN": -18.2, "PBEsol": -14.2, "LDA": -14.7, "HSE06": -18.1, "methods_agree_on_the_sign": "yes"}, "the wurtzite phase's gap, in eV": {"r²SCAN+rVV10": -2.86, "r²SCAN": -2.85, "PBEsol": -2.52, "LDA": -2.72, "HSE06": -2.82, "methods_agree_on_the_sign": "yes"}, "the wurtzite phase's last filled and first empty levels, in eV": {"HSE06": [0.94, -1.88]}}, "phases": {"wurtzite": {"search": "PET-MAD relaxed 51 starts, of which 51 kept this phase, and r²SCAN+rVV10 refined 2.", "r²SCAN+rVV10": {"a_A": 3.312, "c_A": 5.303, "c_over_a": 1.601, "mean_u": 0.382, "least_and_most_buckling_of_a_column_A": [0.1, 0.82], "volume_per_cation_site_A3": 25.18, "by_element": {"Al": {"coordination": 3.9, "bond_A": 1.92, "bader_charge_e": 2.48}, "In": {"coordination": 4.0, "bond_A": 2.151, "bader_charge_e": 1.5}, "La": {"coordination": 4.1, "bond_A": 2.356, "bader_charge_e": 1.81}, "N": {"coordination": 3.3, "bond_A": 1.954, "bader_charge_e": -2.21}}}, "r²SCAN": {"a_A": 3.318, "c_A": 5.313}, "PBEsol": {"a_A": 3.314, "c_A": 5.301}, "LDA": {"a_A": 3.287, "c_A": 5.26}, "gap_eV": {"r²SCAN+rVV10": 2.03, "r²SCAN": 2.05, "PBEsol": 1.59, "LDA": 1.7, "HSE06": 2.81}}, "layered hexagonal (held flat)": {"r²SCAN+rVV10": {"a_A": 3.495, "c_A": 4.73, "c_over_a": 1.353, "mean_u": 0.5, "least_and_most_buckling_of_a_column_A": [0.0, 0.0], "volume_per_cation_site_A3": 25.02, "by_element": {"Al": {"coordination": 3.9, "bond_A": 1.936, "bader_charge_e": 2.49}, "In": {"coordination": 4.2, "bond_A": 2.178, "bader_charge_e": 1.54}, "La": {"coordination": 4.4, "bond_A": 2.357, "bader_charge_e": 1.8}, "N": {"coordination": 3.3, "bond_A": 1.97, "bader_charge_e": -2.21}}}, "r²SCAN": {"a_A": 3.49, "c_A": 4.81}, "PBEsol": {"a_A": 3.522, "c_A": 4.612}, "LDA": {"a_A": 3.497, "c_A": 4.557}, "gap_eV": {"r²SCAN+rVV10": 1.71, "r²SCAN": 1.7, "PBEsol": 1.32, "LDA": 1.43, "HSE06": 2.45}, "last_filled_and_first_empty_levels'_shifts_from_the_wurtzite_phase_eV": {"HSE06": [0.26, -0.1]}}, "rock salt": {"search": "PET-MAD relaxed 43 starts, of which 6 kept this phase, and r²SCAN+rVV10 refined 2.", "not_found": "In r²SCAN+rVV10 it distorted past our own limit of 0.40 Å rms. It ended 0.48 Å rms from that lattice's sites. That end lies at +427.3 meV per formula unit from the wurtzite phase."}, "zinc blende": {"search": "PET-MAD relaxed 51 starts, of which 51 kept this phase, and r²SCAN+rVV10 refined 2.", "r²SCAN+rVV10": {"a_A": 4.654, "volume_per_cation_site_A3": 25.2, "by_element": {"Al": {"coordination": 3.9, "bond_A": 1.917, "bader_charge_e": 2.48}, "La": {"coordination": 4.0, "bond_A": 2.351, "bader_charge_e": 1.8}, "In": {"coordination": 4.0, "bond_A": 2.153, "bader_charge_e": 1.48}, "N": {"coordination": 3.3, "bond_A": 1.952, "bader_charge_e": -2.2}}}, "r²SCAN": {"a_A": 4.663}, "PBEsol": {"a_A": 4.657}, "LDA": {"a_A": 4.619}, "gap_eV": {"r²SCAN+rVV10": 2.06, "r²SCAN": 2.07, "PBEsol": 1.58, "LDA": 1.68, "HSE06": 2.84}, "last_filled_and_first_empty_levels'_shifts_from_the_wurtzite_phase_eV": {"HSE06": [-0.11, -0.08]}}}, "r²SCAN+rVV10_structure_of_the_wurtzite_phase": {"cell_A": [[9.935, 0.0, 0.0], [0.0, 11.472, 0.0], [0.0, 0.0, 10.606]], "fractional_positions": {"Al": "0.9973 0.0194 0.9966; 0.1692 0.2417 0.9953; 0.9953 0.1576 0.2427; 0.9920 0.0173 0.5012; 0.1480 0.2509 0.4985; 0.9963 0.1681 0.7483; 0.1618 0.4084 0.7514; 0.9950 0.6804 0.2765; 0.1590 0.9409 0.2630; 0.9881 0.4952 0.5222; 0.9852 0.6670 0.7491; 0.1579 0.9292 0.7563; 0.3335 0.1695 0.2613; 0.5161 0.3964 0.2497; 0.5218 0.2484 0.4791; 0.3371 0.4878 0.9956; 0.4985 0.7505 0.9897; 0.5071 0.9257 0.2559; 0.5166 0.7570 0.5121; 0.5064 0.9142 0.7432; 0.8301 0.2361 0.9828; 0.6776 0.1523 0.2614; 0.6811 0.9958 0.4994; 0.8340 0.2460 0.5111; 0.6784 0.1550 0.7349; 0.8231 0.4067 0.7384; 0.6539 0.4992 0.9806; 0.8455 0.9204 0.2575; 0.6802 0.5038 0.5164; 0.8297 0.7501 0.5135; 0.6700 0.6711 0.7455; 0.8396 0.9203 0.7442", "In": "0.1665 0.4048 0.2466; 0.3391 0.9993 0.0077; 0.3474 0.0152 0.4943; 0.3320 0.1659 0.7403; 0.5032 0.4124 0.7383; 0.3318 0.6696 0.7646; 0.6722 0.9913 0.0020; 0.8151 0.7567 0.9994", "La": "0.9864 0.4778 0.9876; 0.1307 0.7658 0.0053; 0.1644 0.7729 0.5027; 0.5227 0.2575 0.0079; 0.3255 0.6667 0.2234; 0.3402 0.4890 0.4867; 0.8405 0.4078 0.2666; 0.6567 0.6648 0.2531", "N": "0.9990 0.0031 0.1827; 0.1619 0.2266 0.1811; 0.9871 0.1735 0.4312; 0.1261 0.4063 0.4466; 0.9982 0.0076 0.6845; 0.1468 0.2532 0.6801; 0.0009 0.1779 0.9328; 0.1931 0.3958 0.9304; 0.0259 0.5395 0.1960; 0.1402 0.7805 0.2545; 0.9695 0.6503 0.4533; 0.1526 0.9662 0.4349; 0.9967 0.4962 0.7067; 0.1437 0.7628 0.7343; 0.9671 0.6584 0.9187; 0.1512 0.9519 0.9297; 0.3371 0.0057 0.2177; 0.5109 0.2307 0.2342; 0.3304 0.2014 0.4410; 0.5533 0.4087 0.4254; 0.3335 0.9794 0.6948; 0.5222 0.2362 0.6660; 0.3246 0.1708 0.9407; 0.4939 0.4399 0.9284; 0.3576 0.4574 0.1789; 0.5030 0.7887 0.1615; 0.3691 0.6864 0.4401; 0.5265 0.9135 0.4374; 0.3111 0.4941 0.6981; 0.5136 0.7560 0.6912; 0.3402 0.6556 0.9714; 0.5009 0.9021 0.9203; 0.6760 0.9955 0.2089; 0.8307 0.2208 0.1699; 0.6833 0.1581 0.4432; 0.8319 0.4109 0.4874; 0.6723 0.9934 0.6821; 0.8361 0.2418 0.6879; 0.6916 0.1510 0.9099; 0.7853 0.3894 0.9182; 0.6516 0.4748 0.1572; 0.8530 0.7652 0.2001; 0.6719 0.6677 0.4746; 0.8445 0.9152 0.4443; 0.6795 0.5115 0.6916; 0.8324 0.7570 0.6935; 0.6482 0.6613 0.9308; 0.8581 0.9261 0.9249"}}, "notes_on_the_results": {"doubts": ["In the r²SCAN+rVV10 relaxation's own k-point and electronic state, the zinc blende phase lies at 27.7 meV per formula unit, and not 30.2."]}, "run_times": ["one phase's search with PET-MAD, and its r²SCAN+rVV10 relaxations in our DFT code, 6 runs (96 atoms): 133 to 408 s each on 8 vCPUs (AMD EPYC, AMD EPYC 9755, Intel Xeon).", "one route's r²SCAN+rVV10 relaxations and elastic bands in our DFT code, with starts and steps from PET-MAD (96 atoms): 1,107 s on 8 vCPUs (AMD EPYC 9755).", "r²SCAN+rVV10 single points in our DFT code, with a search for lower electronic states and Bader charges (96 atoms): 498 s on 8 vCPUs (AMD EPYC 9755).", "the phases, bands and saddle relaxed again in r²SCAN, in our DFT code, with steps from PET-MAD (96 atoms): 966 s on 8 vCPUs (AMD EPYC 9755).", "r²SCAN single points in our DFT code, with a search for lower electronic states (96 atoms): 174 s on 8 vCPUs (AMD EPYC 9755).", "the phases, bands and saddle relaxed again in PBEsol, in our DFT code, with steps from PET-MAD (96 atoms): 590 s on 8 vCPUs (AMD EPYC 9755).", "PBEsol single points in our DFT code, with a search for lower electronic states (96 atoms): 67 s on 8 vCPUs (AMD EPYC 9755).", "the phases, bands and saddle relaxed again in LDA, in our DFT code, with steps from PET-MAD (96 atoms): 799 s on 8 vCPUs (AMD EPYC 9755).", "LDA single points in our DFT code, with a search for lower electronic states (96 atoms): 94 s on 8 vCPUs (AMD EPYC 9755).", "HSE06 single points in our DFT code, with a search for lower electronic states (96 atoms): 34 s on one H100."]}